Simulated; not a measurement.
{"material": "amorphous Si oxynitride with 26% N", "nominal_atomic_percent": {"N": 16.61, "O": 47.28, "Si": 36.1}, "how_its_cells_were_made": "The learned potential PET-MAD-S 1.6 cooled 6 melts of about 98 atoms (starting temperature 3800 to 4400 K) at 85 to 97 K/ps, with its pressure corrected to DFT's, to 45% of their starting temperature, and then to 300 K in a few ps. VASP, in r²SCAN+rVV10 without spin, then relaxed each glass's atoms and volume at 0 K. Springs kept the hot anions from pairing. So fast a quench leaves more disorder than a real glass has, and the composition may really crystallise or unmix.", "cell": "Number 6 of 6. One cell's values scatter about the glass's.", "atoms_in_the_cell": {"N": 18, "O": 49, "Si": 38}, "structure": {"method": "A learned potential's quench, last relaxed in r²SCAN+rVV10 by our DFT code.", "cubic_cell_side_angstrom": 11.238, "positions_angstrom": {"N": [[0.76, 3.68, 2.54], [3.1, 5.47, 1.97], [9.35, 2.18, 3.25], [10.55, 2.83, 9.43], [6.67, 2.53, 4.03], [8.12, 11.18, 1.39], [5.53, 4.79, 8.6], [10.4, 9.98, 6.45], [5.07, 2.72, 6.36], [9.33, 7.12, 3.31], [9.3, 7.95, 8.62], [1.92, 7.19, 10.46], [8.89, 5.32, 9.74], [3.55, 0.51, 7.02], [1.73, 10.54, 5.78], [8.24, 10.4, 7.54], [0.66, 6.65, 2.02], [0.95, 0.69, 8.4]], "O": [[4.81, 1.6, 2.25], [1.26, 4.8, 0.13], [10.02, 1.44, 7.08], [3.54, 8.27, 8.51], [6.01, 0.73, 7.96], [5.93, 10.53, 2.88], [4.91, 6.11, 3.74], [8.02, 3.05, 5.93], [3.49, 10.65, 1.81], [8.55, 0.6, 5.19], [5.42, 4.11, 2.11], [4.33, 4.13, 11.01], [1.68, 5.45, 6.57], [7.91, 6.34, 1.14], [5.35, 6.42, 0.77], [2.23, 10.05, 9.82], [0.34, 0.68, 10.89], [2.86, 4.82, 9.12], [11.01, 9.76, 9.41], [2.64, 6.8, 4.51], [6.85, 7.51, 4.53], [6.87, 10.68, 10.01], [4.13, 2.45, 8.92], [7.25, 2.42, 1.44], [8.95, 9.46, 10.91], [0.15, 6.19, 4.63], [8.86, 8.07, 5.88], [5.02, 6.97, 6.83], [6.81, 8.69, 1.28], [6.25, 5.03, 5.75], [5.88, 9.27, 8.01], [1.08, 7.99, 6.33], [7.4, 6.45, 7.64], [3.92, 8.79, 11.21], [9.89, 2.26, 0.94], [4.17, 9.24, 6.02], [0.47, 5.22, 8.96], [8.19, 9.49, 3.55], [7.45, 5.23, 3.5], [9.53, 4.62, 2.09], [10.68, 7.71, 11.1], [7.09, 7.35, 10.15], [0.18, 8.74, 4.05], [9.02, 0.83, 10.27], [3.96, 0.08, 4.29], [3.63, 8.14, 2.56], [10.26, 4.49, 7.33], [1.04, 2.99, 7.28], [1.56, 9.01, 1.09]], "Si": [[0.86, 10.88, 9.75], [4.55, 5.02, 1.09], [3.51, 10.65, 5.65], [11.17, 2.03, 8.03], [0.48, 9.33, 5.58], [6.74, 10.61, 8.37], [4.75, 1.71, 7.58], [6.37, 3.24, 5.61], [10.42, 3.32, 2.43], [5.96, 5.74, 7.39], [2.91, 8.54, 9.96], [6.0, 2.68, 2.48], [8.55, 1.56, 1.82], [9.99, 8.66, 9.99], [1.41, 5.01, 1.78], [10.02, 4.48, 9.0], [8.15, 6.64, 9.07], [6.75, 7.23, 0.49], [8.57, 5.82, 2.48], [1.42, 6.63, 5.52], [9.17, 8.95, 7.21], [10.31, 1.71, 10.68], [9.3, 0.09, 6.54], [3.18, 9.14, 1.38], [7.28, 9.91, 2.27], [8.17, 10.84, 10.93], [6.34, 6.0, 4.38], [4.56, 0.11, 2.79], [4.68, 8.44, 7.36], [0.87, 7.61, 0.59], [8.36, 8.09, 4.35], [11.03, 7.22, 3.41], [4.31, 4.04, 9.36], [8.26, 2.1, 4.6], [0.66, 4.57, 7.39], [1.94, 0.27, 7.15], [1.76, 5.54, 10.03], [3.52, 6.64, 3.17]]}}, "density": {"method": "The volume that VASP's r²SCAN+rVV10 gave after the learned potential's quench.", "known_error": "It was 4% from the measured density (root mean square) in 45 oxide glasses and dense films.", "g_per_cm3": 2.46}, "thermal_conductivity": {"method": "Calculated by the harmonic theory of Allen and Feldman, in r²SCAN+rVV10 without spin, by our plane-wave PAW DFT code. That relaxed the cell's atoms again at its volume, to 0.003 eV/Å, and found its force constants by perturbation theory, at 500 eV and Γ. They were interpolated to 4×4×4 wavevectors, with the long-ranged forces of the Born charges. A mode's diffusivity sums its couplings to the others by the heat flux, and we gave that sum's delta function a Gaussian's standard deviation of 1.5 meV, which is four spacings of the lower half of the modes. The modes have Bose–Einstein statistics, and the structure is frozen at every temperature. Anharmonicity, the long free paths of sound waves, any electrons' heat and a film's interfaces are left out.", "known_error": "It usually reads low, and it failed its check on films. For about 55 bulk oxide glasses at room temperature, it gave a median 0.8 of the measured value, and 0.65 to 1.1 for eight in ten. About a quarter of those were measured as diffusivities, which we multiplied by our own heat capacities. For 19 oxide and nitride films the median was 0.8 too, but that range was 0.5 to 1.6, and it predicted the changes between one laboratory's films no better than assuming none. In–Zn and In–Ga–Zn oxides read 0.45 to 0.75, and no oxide of Hf or Zr could be checked. Other temperatures are nearly unchecked, and the cold values can be much lower still, as Si₃N₄'s was at 100 K.", "at_300_k_w_per_m_k": 0.991, "along_x_y_and_z_at_300_k_w_per_m_k": [0.959, 1.05, 0.965], "by_temperature_w_per_m_k": {"100 K": 0.444, "150 K": 0.65, "200 K": 0.8, "250 K": 0.909, "300 K": 0.991, "400 K": 1.1, "500 K": 1.17, "600 K": 1.22}}, "dielectric_response": {"method": "Perturbation theory in r²SCAN+rVV10 by our DFT code, on a shifted 2×2×2 mesh, with the ions' part from the harmonic modes at Γ. One soft mode can dominate that part in a cell.", "known_error": "These weren't themselves checked against measurements. In 356 oxide cells both constants were a median 2% above those of a method in VASP, whose static constant erred by about 25% against measured oxides. That one was 1.6 to 1.8 times too high for five of nine films with much La or Zr, and only 0.4 to 0.6 of the four highest measured constants, those of Nb₂O₅, SrTa₂O₆, LaLuO₃ and a bismuth borate.", "electronic_dielectric_constant": 2.61, "static_dielectric_constant": 4.95, "mean_born_charges_e": {"N": -2.01, "O": -1.75, "Si": 3.2}}, "run_times": ["r²SCAN+rVV10 relaxation, perturbation theory with a field and Allen–Feldman sums in our DFT code (105 atoms): 498 s on 16 vCPUs (AMD EPYC)."]}